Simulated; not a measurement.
{"material": "amorphous SiO₂/largely crystalline HfO₂ with an oxide layer of 75% Be and 25% Sc", "family": "dipole layers between amorphous silica and largely crystalline hafnia", "design": {"dopant": "Sc", "codopant": "Be", "share": 75}, "added_cations_1e14_per_cm2": {"Be": 5.44, "Sc": 1.81}, "method": "Learned potentials made this structure. NEP89 quenched the two films, and PET-MAD relaxed them, and then, with every mass set to 25 u, melted the middle of the stack at 5000 K, held it at 3200 K for 4.5 ps, cooled it to 1400 K in 9 ps and then to 100 K, and relaxed it. r²SCAN at 500 eV (PAW, Γ point, dipole correction) then relaxed it for up to 12 steps, towards 0.12 eV/Å. Atoms tagged 0 stayed where the potentials put them, and those tagged 2 moved as one body. The undoped stacks' and crystalline oxides' values were calculated beforehand in the DFT code, with the same PAW files. A threshold shift is the vacuum step of a blank, which is the same stack with a layer of HfO₂, less this stack's.", "check_against_measurements": "This method missed its check: for six elements, differences between mean shifts were 0.32 V off, where 0.25 was allowed and predicting no change gives 0.44. That supports a large change's direction, and not its size. The other quantities are unchecked. No measured shift was compared for Be. Measured with Sc alone, in other stacks: −0.05 V for a whole film of its oxide, with fixed charge taken out (Adachi et al., ECS Transactions 11(4), 157, 2007).", "limits": "There is no silicon channel, gate metal or fixed charge, and the layer was put at the interface by hand. The potentials have no explicit long-range electrostatics. PET-MAD's energies favour large dipoles more than r²SCAN's do, so it probably exaggerates differences between layers. The slab's free faces can set its gap. The melt's height is fixed by an assumed volume for each oxide, which the added thickness mostly repeats.", "note": "This is one small glass. Its step scatters from glass to glass by 0.6 to 1.2 V, depending on the layer, so only the mean of many is a prediction. A state's shares are as the DFT code divides it among the atoms, and another division would give other shares.", "zero_of_the_shifts": "The blank only adds HfO₂ to HfO₂, which should shift nothing, yet its vacuum step lies 0.26 ± 0.05 V from that of the stack with no layer, for an unknown cause. So the zero of these shifts is unsure by about that much, and those from the blank were mostly more negative than the measured ones.", "threshold_shift_of_all_cells_V": {"mean": 0.051, "standard_error": 0.065, "cells": 128, "mean_from_the_stack_with_no_layer": 0.316}, "r2SCAN": {"vacuum_step_hafnia_less_silica_eV": -1.744, "slab_gap_eV": 3.717, "highest_filled_state_shares": {"O": 0.95, "Si": 0.04, "Hf": 0.01, "Be": 0.0, "Sc": 0.0}, "lowest_empty_state_shares": {"O": 0.43, "Si": 0.0, "Hf": 0.57, "Be": 0.0, "Sc": 0.0}, "threshold_shift_V": 0.996, "largest_force_left_eV_per_angstrom": 0.079, "dopants": {"Be": {"effective_coordination_number": 3.21, "oxygen_bond_angstrom": 1.58, "share_of_its_oxygens_on_Si": 0.18, "share_of_its_oxygens_on_Hf": 0.82}, "Sc": {"effective_coordination_number": 3.71, "oxygen_bond_angstrom": 1.977, "share_of_its_oxygens_on_Si": 0.29, "share_of_its_oxygens_on_Hf": 0.71}}, "Si_O_Si_bridges": 45, "oxygens_on_one_Si": 6, "O_O_bonds": 0}, "structure_from_the_learned_potentials": {"cell_angstrom": [10.5, 10.5, 28.0], "elements": "O Si Si O Si Si O O O O O O O O Si Si O Si O O Si O Si O O O O O O O O O Si Si Si Si O Si O O O O O O O O O Si Si Si O O Si O Si Si Si O O Si O Si O O O O O O O O Si O O O O Hf O Hf Hf O O Hf O O Hf O O O O O O O O O Hf O O O O Hf Hf O Hf Hf Hf O O Hf O Hf O O Hf Hf Hf O Hf O Hf Hf O Hf O O O O O O O O O O O O Hf O O Hf O O Hf Hf O O O O O Be Be O Be O Be O O Be Be O Sc O Sc", "tags": "00111101010010011110101010000111100000111001111110000100010111100000100121211221211121122222111212121221122221222221121211111112212111122221121211111111111111111", "positions_angstrom": [[3.792, 8.636, 7.855], [7.759, 6.128, 6.122], [9.774, 1.09, 9.584], [7.183, 7.821, 12.378], [10.349, 8.795, 9.01], [2.099, 9.253, 10.993], [2.529, 9.743, 5.926], [3.884, 5.509, 10.05], [0.84, 8.974, 7.729], [9.582, 7.409, 9.028], [9.82, 1.981, 8.258], [0.315, 0.647, 6.238], [0.678, 8.916, 10.364], [5.934, 2.507, 5.832], [5.158, 8.145, 8.596], [5.98, 0.561, 11.887], [7.148, 5.141, 12.348], [3.182, 1.115, 9.274], [4.66, 1.449, 11.969], [5.305, 6.587, 8.214], [0.897, 1.05, 12.194], [7.894, 6.068, 7.733], [3.473, 6.379, 11.394], [7.062, 10.428, 5.786], [5.845, 2.858, 10.163], [6.581, 5.103, 5.674], [7.075, 1.338, 7.984], [5.059, 8.904, 5.549], [7.426, 7.683, 5.713], [5.394, 8.325, 10.2], [4.743, 6.939, 12.235], [6.346, 0.309, 10.333], [8.604, 4.901, 11.767], [0.003, 4.905, 6.261], [1.467, 10.311, 7.011], [2.9, 5.617, 6.055], [6.392, 8.9, 7.854], [5.436, 4.038, 6.139], [4.388, 3.976, 12.179], [5.451, 9.661, 12.617], [8.568, 1.62, 10.499], [0.161, 3.307, 6.108], [8.515, 2.015, 5.935], [9.504, 5.881, 12.743], [1.7, 10.074, 12.389], [0.616, 1.205, 10.552], [3.142, 2.484, 10.184], [8.647, 1.833, 12.105], [6.078, 1.503, 9.24], [7.073, 1.446, 6.365], [10.377, 5.223, 7.86], [4.625, 1.343, 8.563], [3.629, 8.592, 6.219], [8.868, 5.126, 10.139], [6.535, 8.962, 6.215], [9.963, 1.967, 6.638], [4.356, 5.309, 8.479], [1.772, 2.212, 12.888], [9.2, 5.596, 5.54], [4.475, 2.829, 11.118], [3.083, 10.259, 10.187], [5.752, 8.131, 11.799], [9.396, 10.099, 9.068], [1.372, 5.433, 5.587], [4.016, 4.548, 5.468], [2.956, 5.472, 7.681], [5.168, 4.098, 7.755], [2.117, 0.875, 8.085], [9.869, 0.989, 12.778], [3.246, 7.139, 5.647], [9.157, 5.873, 8.713], [7.232, 1.25, 12.686], [4.255, 7.366, 22.532], [8.043, 6.078, 18.03], [0.757, 10.181, 22.487], [6.017, 1.844, 18.408], [4.148, 0.374, 17.916], [0.757, 3.561, 20.997], [4.257, 8.812, 21.01], [4.253, 2.764, 18.965], [6.009, 4.976, 20.515], [2.396, 7.132, 18.125], [0.511, 6.088, 17.92], [3.812, 9.253, 14.83], [4.256, 3.56, 20.999], [2.093, 8.976, 17.012], [5.663, 6.095, 14.706], [6.009, 10.226, 20.525], [0.756, 4.926, 22.472], [7.754, 10.18, 22.486], [7.759, 4.927, 22.472], [2.507, 4.974, 20.516], [3.622, 7.18, 16.43], [5.855, 2.43, 16.606], [2.557, 1.588, 18.53], [7.754, 2.122, 22.528], [3.247, 4.212, 14.664], [7.754, 7.367, 22.53], [8.1, 5.022, 15.532], [6.006, 6.222, 22.102], [7.704, 9.266, 16.591], [4.254, 2.12, 22.53], [0.757, 8.814, 21.012], [1.095, 4.22, 17.193], [7.439, 6.449, 13.917], [2.507, 2.446, 20.715], [9.507, 7.7, 20.72], [7.756, 8.813, 21.011], [9.505, 10.226, 20.53], [6.199, 6.936, 18.654], [6.006, 7.699, 20.719], [2.506, 10.227, 20.528], [9.506, 6.221, 22.102], [9.505, 0.979, 22.111], [2.506, 6.222, 22.102], [0.842, 3.11, 18.904], [9.545, 7.368, 18.525], [0.756, 2.122, 22.527], [9.415, 1.852, 18.374], [6.006, 0.975, 22.109], [7.982, 8.065, 15.12], [2.625, 2.073, 14.734], [9.694, 8.874, 17.201], [4.428, 1.252, 14.568], [0.83, 8.411, 18.99], [5.838, 5.344, 17.378], [0.339, 4.598, 15.309], [9.505, 2.447, 20.716], [4.26, 10.178, 22.484], [7.907, 0.634, 17.714], [4.257, 4.926, 22.472], [6.069, 8.19, 17.099], [0.97, 7.526, 14.376], [0.668, 0.596, 18.217], [4.306, 9.164, 16.771], [9.507, 4.974, 20.515], [6.004, 2.447, 20.716], [7.755, 3.562, 20.998], [2.507, 7.7, 20.72], [4.224, 7.916, 18.842], [4.373, 5.404, 15.97], [2.506, 0.977, 22.11], [7.715, 8.387, 18.939], [0.756, 7.367, 22.531], [2.732, 7.786, 11.067], [6.019, 10.306, 15.659], [1.463, 0.585, 15.076], [3.418, 4.519, 13.147], [7.374, 5.269, 16.872], [9.038, 3.385, 12.254], [5.563, 1.341, 15.617], [2.846, 5.179, 17.538], [0.681, 9.548, 17.781], [7.685, 2.923, 18.939], [2.341, 2.567, 16.776], [9.365, 4.193, 15.733], [4.905, 10.178, 14.286], [2.485, 5.59, 12.448], [1.806, 9.182, 14.844], [9.65, 3.159, 16.914], [0.753, 5.83, 13.691]]}, "structure_after_r2SCAN": {"cell_angstrom": [10.5, 10.5, 28.0], "elements": "O Si Si O Si Si O O O O O O O O Si Si O Si O O Si O Si O O O O O O O O O Si Si Si Si O Si O O O O O O O O O Si Si Si O O Si O Si Si Si O O Si O Si O O O O O O O O Si O O O O Hf O Hf Hf O O Hf O O Hf O O O O O O O O O Hf O O O O Hf Hf O Hf Hf Hf O O Hf O Hf O O Hf Hf Hf O Hf O Hf Hf O Hf O O O O O O O O O O O O Hf O O Hf O O Hf Hf O O O O O Be Be O Be O Be O O Be Be O Sc O Sc", "tags": "00111101010010011110101010000111100000111001111110000100010111100000100121211221211121122222111212121221122221222221121211111112212111122221121211111111111111111", "positions_angstrom": [[3.792, 8.636, 7.855], [7.759, 6.128, 6.122], [9.746, 1.056, 9.553], [7.185, 7.7, 12.279], [10.33, 8.782, 8.988], [2.102, 9.206, 10.929], [2.529, 9.743, 5.926], [3.897, 5.46, 10.044], [0.84, 8.974, 7.729], [9.565, 7.399, 9.052], [9.82, 1.981, 8.258], [0.315, 0.647, 6.238], [0.663, 8.897, 10.336], [5.934, 2.507, 5.832], [5.158, 8.145, 8.596], [5.976, 0.505, 11.837], [7.11, 5.002, 12.188], [3.183, 1.104, 9.264], [4.65, 1.385, 11.887], [5.305, 6.587, 8.214], [0.863, 0.955, 12.144], [7.894, 6.068, 7.733], [3.463, 6.34, 11.359], [7.062, 10.428, 5.786], [5.872, 2.831, 10.149], [6.581, 5.103, 5.674], [7.075, 1.338, 7.984], [5.059, 8.904, 5.549], [7.426, 7.683, 5.713], [5.369, 8.313, 10.188], [4.705, 6.92, 12.22], [6.353, 0.263, 10.29], [8.588, 4.778, 11.674], [0.003, 4.905, 6.261], [1.467, 10.311, 7.011], [2.9, 5.617, 6.055], [6.392, 8.9, 7.854], [5.436, 4.038, 6.139], [4.415, 3.923, 12.14], [5.476, 9.589, 12.55], [8.545, 1.57, 10.481], [0.161, 3.307, 6.108], [8.515, 2.015, 5.935], [9.452, 5.781, 12.653], [1.691, 9.991, 12.341], [0.588, 1.136, 10.516], [3.137, 2.477, 10.162], [8.634, 1.749, 12.086], [6.082, 1.481, 9.228], [7.073, 1.446, 6.365], [10.377, 5.223, 7.86], [4.625, 1.343, 8.563], [3.629, 8.592, 6.219], [8.892, 5.033, 10.079], [6.535, 8.962, 6.215], [9.963, 1.967, 6.638], [4.356, 5.309, 8.479], [1.74, 2.139, 12.781], [9.2, 5.596, 5.54], [4.489, 2.791, 11.072], [3.085, 10.232, 10.156], [5.753, 8.06, 11.754], [9.364, 10.074, 9.023], [1.372, 5.433, 5.587], [4.016, 4.548, 5.468], [2.956, 5.472, 7.681], [5.168, 4.098, 7.755], [2.117, 0.875, 8.085], [9.841, 0.872, 12.745], [3.246, 7.139, 5.647], [9.157, 5.873, 8.713], [7.216, 1.178, 12.667], [4.312, 7.037, 22.268], [8.105, 5.829, 17.787], [0.815, 9.851, 22.223], [6.086, 1.609, 18.142], [4.211, 0.133, 17.671], [0.814, 3.231, 20.733], [4.315, 8.483, 20.746], [4.31, 2.505, 18.714], [6.066, 4.646, 20.252], [2.45, 6.883, 17.892], [0.562, 5.84, 17.67], [3.823, 9.014, 14.614], [4.314, 3.23, 20.735], [2.15, 8.757, 16.786], [5.679, 5.891, 14.553], [6.066, 9.896, 20.262], [0.813, 4.596, 22.208], [7.812, 9.85, 22.223], [7.816, 4.598, 22.208], [2.564, 4.645, 20.252], [3.665, 6.924, 16.22], [5.909, 2.232, 16.355], [2.624, 1.311, 18.296], [7.812, 1.793, 22.264], [3.22, 4.011, 14.531], [7.812, 7.037, 22.267], [8.14, 4.772, 15.318], [6.063, 5.893, 21.838], [7.736, 9.042, 16.403], [4.312, 1.791, 22.266], [0.814, 8.484, 20.748], [1.141, 3.984, 16.966], [7.452, 6.274, 13.776], [2.565, 2.116, 20.451], [9.564, 7.37, 20.457], [7.814, 8.484, 20.747], [9.563, 9.896, 20.267], [6.253, 6.674, 18.39], [6.063, 7.37, 20.455], [2.563, 9.897, 20.264], [9.563, 5.891, 21.838], [9.562, 0.649, 21.847], [2.564, 5.892, 21.838], [0.866, 2.854, 18.653], [9.608, 7.13, 18.237], [0.814, 1.793, 22.263], [9.484, 1.607, 18.121], [6.063, 0.645, 21.845], [8.052, 7.859, 14.935], [2.665, 1.88, 14.57], [9.76, 8.673, 16.962], [4.444, 1.02, 14.408], [0.886, 8.15, 18.733], [5.903, 5.061, 17.179], [0.371, 4.374, 15.101], [9.563, 2.118, 20.453], [4.318, 9.849, 22.22], [7.936, 0.403, 17.491], [4.315, 4.596, 22.209], [6.106, 7.926, 16.851], [0.935, 7.352, 14.286], [0.73, 0.344, 17.994], [4.347, 8.905, 16.541], [9.565, 4.645, 20.251], [6.062, 2.117, 20.452], [7.812, 3.232, 20.734], [2.564, 7.371, 20.456], [4.281, 7.679, 18.61], [4.419, 5.139, 15.798], [2.564, 0.647, 21.846], [7.773, 8.136, 18.661], [0.814, 7.037, 22.267], [2.716, 7.732, 10.993], [6.045, 10.078, 15.47], [1.477, 0.415, 14.912], [3.378, 4.416, 13.05], [7.431, 4.982, 16.665], [9.048, 3.293, 12.24], [5.61, 1.113, 15.406], [2.893, 4.936, 17.354], [0.738, 9.304, 17.544], [7.754, 2.681, 18.678], [2.409, 2.345, 16.579], [9.408, 3.94, 15.496], [4.909, 9.973, 14.121], [2.475, 5.512, 12.374], [1.809, 9.011, 14.644], [9.701, 2.881, 16.643], [0.726, 5.679, 13.557]]}, "run_times": ["melt and quench of 2 cells with the learned potential PET-MAD, 64 runs (161 atoms): 1,920 to 4,810 s each on 4 vCPUs (AMD EPYC, Intel Xeon).", "r²SCAN relaxation, 128 runs (161 atoms): 111 to 1,269 s each on 16 vCPUs (AMD EPYC, Intel Xeon).", "HSE06 single point, 4 runs (161 atoms): 605 to 812 s each on 16 vCPUs (AMD EPYC, Intel Xeon)."]}